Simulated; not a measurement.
{"formula": "K2H7P3O9", "space_group": "P-1", "property": "spin–orbit splittings at the band edges", "method": {"name": "r²SCAN with spin–orbit coupling", "program": "dft", "known_error": "In our tests on 11 semiconductors with no atom heavier than tellurium, r²SCAN's split-off energies were typically 5% under the measured ones (in Carrier and Wei, arXiv:cond-mat/0403409), while its gaps are usually too narrow, and its spin splittings have had only one test against measurement (Sakano et al., arXiv:1205.3005)."}, "notes": ["The bands, and so the gap, were made self-consistent with spin–orbit coupling, with no atom moved.", "The crystal has an inversion, which with time reversal keeps every level twofold, so no band's spins are split.", "Coordinates of k are in the reciprocal axes of the conventional cell.", "The remaining notes are on the crystal's structure and ground state.", "The gap in r²SCAN is typically 20 to 30% too narrow, by our tests."], "values": {"r²SCAN_gap_without_the_coupling_eV": 7.28, "r²SCAN_gap_with_the_coupling_eV": 7.28, "valence_top_at": "near k = (0.08, −0.21, 0.04)", "conduction_bottom_at": "near k = (0.17, 0.17, 0)", "valence_spin_splitting_meV": 0, "valence_spin_splitting_coefficient_α_eV_Å": 0, "conduction_spin_splitting_meV": 0, "conduction_spin_splitting_coefficient_α_eV_Å": 0}, "structure": {"cell": {"a": 7.601, "b": 8.504, "c": 8.984, "alpha": 78.63, "beta": 67.39, "gamma": 87.57}, "sites": [["K", "2i", 0.0871, 0.0784, 0.152], ["K", "2i", 0.1842, 0.5972, 0.0971], ["H", "2i", 0.1549, 0.5885, 0.5035], ["H", "2i", 0.202, 0.2554, 0.6355], ["H", "2i", 0.2497, 0.9146, 0.4222], ["H", "2i", 0.3531, 0.2949, 0.2503], ["H", "2i", 0.4243, 0.5186, 0.6628], ["H", "2i", 0.4293, 0.9147, 0.6239], ["H", "2i", 0.4485, 0.8228, 0.2101], ["P", "2i", 0.0337, 0.7189, 0.5158], ["P", "2i", 0.3558, 0.3658, 0.7555], ["P", "2i", 0.4398, 0.8955, 0.7785], ["O", "2i", 0.0035, 0.2406, 0.6408], ["O", "2i", 0.1338, 0.3213, 0.3228], ["O", "2i", 0.1521, 0.8601, 0.5299], ["O", "2i", 0.178, 0.3747, 0.9013], ["O", "2i", 0.2465, 0.9078, 0.9072], ["O", "2i", 0.3362, 0.264, 0.6354], ["O", "2i", 0.401, 0.9895, 0.2388], ["O", "2i", 0.4711, 0.7038, 0.2026], ["O", "2i", 0.4933, 0.2825, 0.1878]], "relaxed_in": "r²SCAN", "starting_structure": "a measured one from the Crystallography Open Database"}, "ground_state": {"method": "r²SCAN", "program": "dft", "energy_above_hull_meV_per_atom": 18, "magnetic_order": "none"}, "notes_on_the_results": {"notes": ["Without the coupling, neither edge is a threefold level that lies clear of the other bands, so no split-off energy is given."]}, "run_times": {"this_property": ["r²SCAN+SOC single point with band energies (42 atoms, 3×3×3 k-mesh, with a search for the band edges over many further k-points): 52 s on 16 vCPUs (AMD EPYC)."]}}